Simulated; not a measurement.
{"formula": "Mn3GaN", "space_group": "Pm-3m", "property": "electric field gradients and quadrupole couplings", "method": {"name": "r²SCAN", "program": "dft", "known_error": "In our tests on 74 crystals, none a known magnet or with a U, 83 quadrupole couplings lay typically 10% from the measured ones, but small ones can be far off, and in four salts with nearly degenerate d orbitals Fe's Mössbauer splittings were mostly 1.6 to 3 times too large."}, "notes": ["The gradients are for atoms at rest. Vzz is the tensor's principal value of largest size. A coupling is the size of eQVzz/h, for the isotope's tabulated quadrupole moment Q (Stone, IAEA, INDC(NDS)-0833, 2021).", "The remaining notes are on the crystal's structure and ground state.", "r²SCAN can give a metal moments that are too large, or that the real one lacks, and can choose the wrong order.", "r²SCAN's large moments on Mn made several metals' volumes over 5% too large in our tests."], "caution": "Some of these results are doubtful; see the notes after them.", "values": {"sites": {"Mn": {"Vzz_1e21_V_per_m2": -7.42, "asymmetry": 0.07, "Vzz_axis": "along ⟨100⟩ (towards a neighbouring N)", "isotope": "55Mn", "quadrupole_coupling_size_MHz": 59.2, "highest_NQR_line_MHz": 17.8}, "Ga": {"Vzz_1e21_V_per_m2": 1.15, "asymmetry": 0.0, "isotope": "69Ga", "quadrupole_coupling_size_MHz": 4.76, "highest_NQR_line_MHz": 2.38}, "N": {"Vzz_1e21_V_per_m2": -0.06, "asymmetry": 0.0, "isotope": "14N", "quadrupole_coupling_size_MHz": 0.031, "highest_NQR_line_MHz": 0.023}}}, "structure": {"cell": {"a": 3.993}, "sites": [["Mn", "3c", 0, 0.5, 0.5], ["Ga", "1a", 0, 0, 0], ["N", "1b", 0.5, 0.5, 0.5]], "relaxed_in": "r²SCAN", "starting_structure": "a measured one from the Crystallography Open Database"}, "ground_state": {"method": "r²SCAN", "program": "dft", "energy_above_hull_meV_per_atom": 0, "magnetic_order": "ferrimagnetic"}, "notes_on_the_results": {"notes": ["By Löwdin's projections, Mn's d orbitals hold 5.59 electrons, and dxy + dx²−y² − (dxz + dyz)/2 − dz² is +0.08, with z along the axis of Vzz. These counts move charge from anions to cations, so they compare only between sites with like neighbours, and to about 0.03 electron. A positive imbalance makes Vzz more positive, but uneven p orbitals, which aren't counted, often outweigh it.", "At Ga and N, a coarser mesh of k-points may change the gradient by up to a quarter, or by 0.04 × 10²¹ V/m² where it is small.", "The gradients are those of the magnetic state, whose order, uneven filling of the orbitals or slight distortion can give a site a gradient or an asymmetry that the structure's symmetry forbids. Where it makes a site's atoms differ, the largest is given. Vzz runs from −7.42 to −7.16 at Mn. An NQR line leaves out the hyperfine field of that order, which would split it.", "The remaining notes are on the crystal's structure and ground state.", "Its volume ends 8% larger than in the measured structure from which it began, which is beyond the usual error.", "A non-collinear magnetic order, of which none was calculated, is likely to be lower."]}, "run_times": {"this_property": ["r²SCAN single point with electric field gradients (5 atoms, 6,912 k-points, spin-polarised): 20 s on 16 vCPUs (AMD EPYC).", "r²SCAN single point with electric field gradients (5 atoms, 2,916 k-points, spin-polarised): 36 s on 4 vCPUs (Intel Xeon).", "r²SCAN single point (5 atoms, 1,372 k-points, spin-polarised): 18 s on 4 vCPUs (AMD EPYC).", "Together these used 8.9 vCPU-minutes."]}}